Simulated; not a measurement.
{"formula": "NaN3", "space_group": "R-3m", "property": "relaxed structure and formation energy", "method": {"name": "r²SCAN", "program": "dft", "known_error": "On compounds other than oxides and halides in our tests, it missed measured formation enthalpies by 0.06 eV per atom and volumes by 1.6% on average. Its competing phases and elements may have used one too. Put on one zero, their energies agreed within 0.13 meV per atom in nine of ten, but about one magnetic run in fifty ended in another state."}, "notes": ["A learned potential took the relaxation's first steps, and DFT finished it. No distortion of lower symmetry was looked for, except any that an order of spins or orbitals brings, so the crystal may be unstable against one.", "The hull is built from a list of measured and predicted phases of these elements, in the same method. Most of those were relaxed by a learned potential and then loosely by DFT, which in a few left the potential's cell as it was.", "A label such as N1 counts that element's sites, in the structure's order.", "The formation energy is relative to bcc Na and N₂ molecules.", "r²SCAN makes azides too stable beside N₂. In our tests without dispersion, 11 metal azides all came out below their measured formation enthalpies (Gray and Waddington, 1956, Proc. R. Soc. Lond. A 235, 106), by 0.5 to 1.1 eV for each N₃ group. So an azide can seem stable though the real one would release energy by giving off N₂.", "The gap in r²SCAN is typically 20 to 30% too narrow, by our tests."], "caution": "Some of these results are doubtful; see the notes after them.", "values": {"formation_energy_eV_per_atom": -0.129, "energy_above_hull_meV_per_atom": 0, "cohesive_energy_eV_per_atom": 3.99, "band_gap_eV": 4.48, "gap_is_direct": false, "least_direct_gap_eV": 4.92, "density_g_per_cm3": 1.88, "volume_Å3_per_atom": 14.34, "magnetic_order": "none", "dimensions_of_bonding": 3, "is_polar": false, "nearest_neighbours_Å": {"N–N": 1.17, "Na–N": 2.49}, "neighbours": {"Na": "6 N at 2.49 Å [NaN₆ octahedron]", "N1": "2 N at 1.17 Å (180° apart)", "N2": "1 N at 1.17 Å and 3 Na at 2.49 Å"}, "shortest_distances_of_other_pairs_Å": {"Na–Na": 3.61}, "lowest_mixture_of_other_formulas": [{"formula": "NaN2", "space_group": "P4/mmm", "share_of_atoms": 0.75, "formation_energy_eV_per_atom": -0.142, "structure_is_from": "OQMD"}, {"formula": "N2", "space_group": "Pa-3", "share_of_atoms": 0.25, "formation_energy_eV_per_atom": -0.016, "structure_is_from": "the Materials Project"}], "energy_above_that_mixture_meV_per_atom": -18}, "measured": ["Measured at an unlisted temperature: a = 3.646 Å and c = 15.223 Å (Stevens and Hope, Acta Crystallographica A 33, 723, 1977; COD 2310494). The relaxed volume is 1.8% smaller. In the measured cell, the relaxed fractional coordinates put every atom within 0.02 Å of its measured place.", "The measured enthalpy of formation is 0.0552 eV per atom, at 298 K, taken here to be of the form with space group R-3m (quoted by Wikipedia).", "The measured heat capacity is 19.15 J/(K·mol of atoms), at 298 K (quoted by the CRC Handbook of Chemistry and Physics, 2000).", "The measured standard entropy is 24.23 J/(K·mol of atoms), at 298 K (quoted by the CRC Handbook of Chemistry and Physics, 2000).", "A measured enthalpy of formation is usually for about 298 K, and from the elements in their standard states. It includes zero-point motion and the heat that the compound and its elements take up from 0 K, which a calculated formation energy leaves out.", "Measured: density 1.846 g/cm³ (hexagonal, 293 K).", "Measured: density 1.85 g/cm³ (298 K).", "Measured: formation enthalpy 21.71 kJ/mol, or 0.05625 eV/atom (298 K).", "Measured: formation enthalpy 21.25 kJ/mol (298 K).", "Measured: formation enthalpy 21.7 kJ/mol (298.15 K)."], "structure": {"cell": {"a": 3.61, "c": 15.251}, "sites": [["Na", "3a", 0, 0, 0], ["N", "3b", 0, 0, 0.5], ["N", "6c", 0, 0, 0.4231]], "relaxed_in": "r²SCAN", "before_relaxation": {"source": "a measured one from the Crystallography Open Database", "space_group": "R-3m", "cell": {"a": 3.646, "c": 15.223}, "sites": [["Na", "3a", 0, 0, 0], ["N", "3b", 0, 0, 0.5], ["N", "6c", 0, 0, 0.424]]}}, "notes_on_the_results": {"notes": ["In a separate calculation of its elastic constants at 0 K, a strain lowered the structure's energy, so it came out mechanically unstable. These values are for it undistorted.", "Another structure of this formula, one from the Materials Project in space group C2/m, lies 1 meV per atom below the crystal, which counts as a tie, and has nearly the same volume.", "The relaxed crystal is itself among the listed phases, one from the Materials Project, and the Materials Project or the COD lists a sample in its space group.", "No moments survive from a start with parallel spins.", "The band gap is indirect, from the zone-boundary point k = (0, 0, 1.5) to the zone-boundary point k = (0.5, 0, 0.5). The least direct gap lies at the zone-boundary point k = (0.5, 0, 0.5). Here k is in the reciprocal axes of the conventional cell."]}, "run_times": {"relaxation_and_ground_state": ["r²SCAN single point, 2 runs (4 atoms): 3 s (196 k-points, spin-polarised) and 4 s (700 k-points) on 4 vCPUs (Intel Xeon 6975P-C).", "r²SCAN relaxation (4 atoms, 196 k-points, 6 steps): 10 s on 4 vCPUs (AMD EPYC 7R43).", "r²SCAN single point with band energies, 3 runs (4 atoms, 196 k-points): from 5 s (bands at 37 k-points) to 6 s (bands at 42 k-points) on 4 vCPUs (AMD EPYC), summing to 17 s.", "Together these used 2.3 vCPU-minutes."]}}